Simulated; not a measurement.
{"formula": "SrNiF4", "space_group": "I4/mcm", "property": "refractive index and optical absorption", "method": {"name": "r²SCAN+U by independent particles, moved to HSE06's gap, without excitons, local fields, phonons or spin–orbit coupling", "program": "dft", "known_error": "We have no test on magnets, and in our tests on 54 other crystals with direct gaps over 1.2 eV, it missed the refractive index measured below the gap by 3% on average."}, "notes": ["In a magnet one shift for all transitions is crude, and those within an ion's own shell, which colour many such crystals, are missing.", "The onsets share the error of HSE06's gap. In our tests on 44 magnetic insulators of 3d metals, HSE06 missed the measured gap, mostly an edge of absorption, by 0.7 eV on average, and was usually too wide.", "The remaining notes are on the crystal's structure and ground state.", "In our tests on five chlorides and bromides, the gap in r²SCAN with a U was up to 1.5 eV too narrow. We have tested no fluoride, whose gap may be several eV too narrow.", "r²SCAN+U can choose the wrong magnetic order, or give one to a crystal that really has none."], "caution": "Some of these results are doubtful; see the notes after them.", "structure": {"cell": {"a": 5.582, "c": 10.832}, "sites": [["Sr", "4a", 0, 0, 0.25], ["Ni", "4d", 0, 0.5, 0], ["F", "16l", 0.1818, 0.6818, 0.1213]], "relaxed_in": "r²SCAN+U (U = 2.4 eV on Ni)", "starting_structure": "a calculated one from the Alexandria database"}, "values": {"refractive_index_at_long_wavelengths": 1.5, "electronic_permittivity": 2.26, "refractive_index_at_589_nm": 1.51, "refractive_index_at_589_nm_by_polarisation": {"across c": 1.51, "along c": 1.52}, "birefringence_at_long_wavelengths": 0.013, "birefringence_at_589_nm": 0.013, "abbe_number": 72, "onset_of_direct_absorption_at_1_per_μm_eV": 5.13, "onset_above_band_gap_eV": 0.19, "onset_of_direct_absorption_at_10_per_μm_eV": 6.59, "direct_absorption_at_589_nm_per_μm": 0, "efficiency_of_an_ideal_solar_cell_0.5_μm_thick_by_direct_absorption_percent": 0.0}, "ground_state": {"method": "r²SCAN+U", "program": "dft", "energy_above_hull_meV_per_atom": 107, "magnetic_order": "ferromagnetic", "kind_of_order_is_decided_in_this_method": false}, "notes_on_the_results": {"notes": ["Every transition is moved up by 1.06 eV, which makes the least direct gap 5.03 eV, as in HSE06. The band gap in HSE06 is 4.94 eV, and without a phonon or the flip of a spin nothing is absorbed between the two.", "The transition across r²SCAN+U's least direct gap, at Γ, is forbidden or nearly so: its Kane energy 2|p|²/m is under 0.01 eV. The first transition at that point whose mean Kane energy is 1 eV or more lies 1.26 eV higher.", "Some polarisation reaches 1 per μm at 5.12 eV, but from 5.38 to 6.22 eV none does, and only at 6.32 eV do they all. By axis, it is first reached at 5.12 eV across c and 6.23 eV along c. In between, the strongest absorption falls back to 0.00 per μm, at 5.96 eV.", "Up to 12 eV, the mean ε₂, smoothed by 0.1 eV, has 5 peaks, of which the lowest in energy and the most prominent are 0.28 at 5.2 eV, 0.50 at 6.7 eV, 1.0 at 8.8 eV and 1.3 at 9.5 eV.", "A weaker band lies below the main absorption, and the onset at 1 per μm may be either's.", "The remaining notes are on the crystal's structure and ground state.", "Another structure of this formula, one from the Materials Project in space group Cmc2_1, lies 93 meV per atom below the crystal.", "The magnetic order is undecided, since the lowest states are too close to rank with confidence.", "The gap depends on the order: in r²SCAN+U and on the same k-points, another state, with opposed spins and no net moment, has a gap that is 0.16 eV wider."]}, "run_times": {"this_property": ["HSE06 single point with band energies (12 atoms, 32 k-points, bands at 3 k-points, spin-polarised): 29 s on 16 vCPUs (Intel Xeon).", "r²SCAN+U single point with independent-particle optics (12 atoms, 256 k-points, 115 bands, k·p interpolation between the k-points, spin-polarised): 1.9 min on 4 vCPUs (Intel Xeon).", "r²SCAN+U single point with independent-particle optics (12 atoms, 256 k-points, 1 k-point for the optics, 42 empty bands, spin-polarised): 62 s on 4 vCPUs (Intel Xeon).", "Together these used 20 vCPU-minutes."]}}